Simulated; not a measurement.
{"formula": "Sc3Re2Si4", "space_group": "C2/c", "property": "Bader charges", "method": {"name": "r²SCAN, with Bader's analysis of the density", "program": "our DFT code", "known_error": "In our tests on over 100 crystals, our DFT code's and VASP's mean charges of an element differed by 0.01 e in the median, and by about 0.3 e at most, in perchlorates, where our DFT code's match a calculation with all the electrons."}, "notes": ["Sites are numbered by element in the order of the structure's list, and are given only where an element's atoms differ by 0.05 e or more.", "A Bader charge is not an oxidation state: in a salt it's usually smaller, and in an alloy it also counts how the atoms share the space.", "Our own script averages the atoms' charges, and gives any maximum of the density on a bond between two like atoms of a non-metal or metalloid to those atoms.", "Electrons between the atoms, as in an electride, count as an atom's unless the density has a maximum there.", "The values leave out spin–orbit coupling."], "structure": {"cell": {"a": 19.567, "b": 5.347, "c": 13.677, "beta": 125.41}, "sites": [["Sc", "8f", 0.0827, 0.1143, 0.1597], ["Sc", "8f", 0.1162, 0.136, 0.4535], ["Sc", "8f", 0.1648, 0.3721, 0.8619], ["Re", "8f", 0.0251, 0.3878, 0.9236], ["Re", "8f", 0.2358, 0.0922, 0.7173], ["Si", "4e", 0, 0.3907, 0.25], ["Si", "4e", 0, 0.8575, 0.25], ["Si", "8f", 0.116, 0.388, 0.6255], ["Si", "8f", 0.1741, 0.2758, 0.0725], ["Si", "8f", 0.2284, 0.1193, 0.3905]], "relaxed_in": "r²SCAN", "starting_structure": "a calculated one from the Materials Project"}, "values": {"mean_charges_e": {"Sc": 1.53, "Re": -0.92, "Si": -0.68}, "charges_of_unlike_sites_e": {"Sc1": 1.55, "Sc2": 1.5, "Sc3": 1.53, "Re1": -1.11, "Re2": -0.74, "Si1": -0.73, "Si2": -0.89, "Si3": -0.41, "Si4": -0.54, "Si5": -0.97}, "mean_basin_volumes_Å3": {"Sc": 10.9, "Re": 20.8, "Si": 17.9}}, "ground_state": {"method": "r²SCAN", "program": "our DFT code", "energy_above_hull_meV_per_atom": 0, "magnetic_order": "none"}, "run_times": {"this_property": ["Our DFT code, r²SCAN single point with Bader charges (36 atoms, 180 k-points): 68 s on 16 vCPUs (AMD EPYC)."]}}